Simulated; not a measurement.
{"formula": "La2Pt4ZnGe3", "space_group": "P-4m2", "property": "Bader charges", "method": {"name": "r²SCAN, with Bader's analysis of the density", "program": "our DFT code", "known_error": "In our tests on over 100 crystals, our DFT code's and VASP's mean charges of an element differed by 0.01 e in the median, and by about 0.3 e at most, in perchlorates, where our DFT code's match a calculation with all the electrons."}, "notes": ["Sites are numbered by element in the order of the structure's list, and are given only where an element's atoms differ by 0.05 e or more.", "A Bader charge is not an oxidation state: in a salt it's usually smaller, and in an alloy it also counts how the atoms share the space.", "Our own script averages the atoms' charges, and gives any maximum of the density on a bond between two like atoms of a non-metal or metalloid to those atoms.", "Electrons between the atoms, as in an electride, count as an atom's unless the density has a maximum there.", "The values leave out spin–orbit coupling."], "structure": {"cell": {"a": 4.372, "c": 10.139}, "sites": [["La", "2g", 0, 0.5, 0.254], ["Pt", "1a", 0, 0, 0], ["Pt", "1b", 0.5, 0.5, 0], ["Pt", "2g", 0, 0.5, 0.6271], ["Zn", "1c", 0.5, 0.5, 0.5], ["Ge", "1d", 0, 0, 0.5], ["Ge", "2g", 0, 0.5, 0.871]], "relaxed_in": "r²SCAN", "starting_structure": "a calculated one from the Alexandria database"}, "values": {"mean_charges_e": {"La": 1.67, "Pt": -1.12, "Zn": 0.38, "Ge": 0.25}, "charges_of_unlike_sites_e": {"Pt1": -0.9, "Pt2": -0.92, "Pt3": -1.32, "Ge1": 0.15, "Ge2": 0.3}, "mean_basin_volumes_Å3": {"La": 21.0, "Pt": 23.0, "Zn": 13.0, "Ge": 15.6}}, "ground_state": {"method": "r²SCAN", "program": "our DFT code", "energy_above_hull_meV_per_atom": 0, "magnetic_order": "none"}, "run_times": {"this_property": ["Our DFT code, r²SCAN single point with Bader charges (10 atoms, 486 k-points): 52 s on 4 vCPUs (AMD EPYC)."]}}